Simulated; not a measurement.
{"formula": "SrAuSb", "space_group": "P6_3/mmc", "property": "plasma frequency and Fermi velocity", "method": {"name": "r²SCAN+rVV10", "program": "The DFT code and BoltzTraP2 26.3.1", "known_error": "In our tests on 28 metals, its plasma frequencies missed the measured ones by 13% in the median and were mostly too high, most of all in the magnets Fe and FeSn, at 1.7 and 2.6 times the measured."}, "caution": "Some of these results are doubtful; see the notes after them.", "values": {"plasma_frequency_eV": null, "rms_fermi_velocity_1e5_m_per_s": null, "resistivity_times_mean_free_path_1e-16_ohm_m2": null}, "structure": {"cell": {"a": 4.7, "c": 8.681}, "sites": [["Sr", "2a", 0, 0, 0], ["Au", "2c", "1/3", "2/3", 0.25], ["Sb", "2d", "1/3", "2/3", 0.75]], "relaxed_in": "r²SCAN+rVV10", "starting_structure": "a calculated one from the Open Quantum Materials Database"}, "ground_state": {"method": "r²SCAN+rVV10", "program": "dft", "energy_above_hull_meV_per_atom": 0, "magnetic_order": "none"}, "notes_on_the_results": {"notes": ["The sums over the Fermi surface are at 300 K, without spin–orbit coupling. The plasma frequency is Drude's, unscreened. All electrons are taken to have one mean free path λ, which isn't calculated. Correlations that make electrons heavier are left out. The figures below failed a check, so they are only a guide, and aren't given as values.", "The plasma frequency is 1.45 eV in the ab plane and 0.42 along c, with a root mean square of 1.21. The root-mean-square velocity is 7.97 × 10⁵ m/s. On their own k-mesh, these sums have 0.024 states per eV and atom at the Fermi level.", "The resistivity times λ is 210 × 10⁻¹⁶ Ω m² in the ab plane and 1400 along c, with a harmonic mean of 293. A product of over 999 isn't given as a value, since it is only rough, and the k-mesh's noise can make it far too low.", "These figures fail our check of the slopes at some points, where the interpolated ones are about 6% too shallow.", "The remaining notes are on the crystal's structure and ground state.", "Learned potentials relaxed some other structures of this formula and put them higher, and DFT didn't calculate them, so one may still be lower."]}, "run_times": {"this_property": ["r²SCAN+rVV10 single point with band energies, 2 runs (6 atoms, 405 k-points): 23 s (bands at 56 k-points) and 30 s (bands at 120 k-points) on 4 vCPUs (AMD EPYC).", "r²SCAN+rVV10 single point with band energies, 18 runs (6 atoms, 405 k-points): from 8 s (bands at 320 k-points) to 37 s (bands at 2,006 k-points) on 16 vCPUs (AMD EPYC), summing to 6.5 min.", "BoltzTraP2, band interpolation and Boltzmann transport, 5 runs (6 atoms, 6 bands): from 4 s (56 irreducible k-points) to 22 s (1,617 irreducible k-points) on 4 vCPUs (Intel Xeon), summing to 47 s.", "BoltzTraP2, band interpolation and Boltzmann transport, 2 runs (6 atoms, 6 bands): 1.8 min (4,480 irreducible k-points) and 16 min (12,034 irreducible k-points) on 32 vCPUs (Intel Xeon).", "Together these used 11 vCPU-hours."]}}